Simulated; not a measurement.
{"formula": "Tb2SnS5", "space_group": "Pbam", "property": "Bader charges", "method": {"name": "r²SCAN, with Bader's analysis of the density", "program": "our DFT code", "known_error": "In our tests on ten compounds of lanthanides with 4f in the core, our DFT code's charge on the lanthanide was 0.03 to 0.08 e higher than VASP's, and no other element's differed by more."}, "notes": ["Sites are numbered by element in the order of the structure's list, and are given only where an element's atoms differ by 0.05 e or more.", "A Bader charge is not an oxidation state: in a salt it's usually smaller, and in an alloy it also counts how the atoms share the space.", "Our own script averages the atoms' charges, and gives any maximum of the density on a bond between two like atoms of a non-metal or metalloid to those atoms.", "The values leave out spin–orbit coupling.", "The remaining notes are on the crystal's structure and ground state.", "Tb is calculated as trivalent, with its 4f electrons held in the core, so their moment and levels are left out. Its PAW file is pslibrary's, regenerated with an added f projector that was set by agreement with VASP.", "The ground state's values with spin–orbit coupling are our DFT code's without it, plus the changes that VASP finds in r²SCAN, since our DFT code can't add it with our PAW files that hold 4f electrons in the core."], "caution": "The crystal's structure or ground state is in some doubt; see the notes after the results.", "values": {"mean_charges_e": {"Tb": 1.96, "Sn": 1.7, "S": -1.13}, "charges_of_unlike_sites_e": {"S1": -1.26, "S2": -1.02, "S3": -1.17}, "mean_basin_volumes_Å3": {"Tb": 15.8, "Sn": 14.6, "S": 24.3}}, "structure": {"cell": {"a": 7.758, "b": 11.346, "c": 3.809}, "sites": [["Tb", "4g", 0.0277, 0.3268, 0], ["Sn", "2b", 0, 0, 0.5], ["S", "2d", 0, 0.5, 0.5], ["S", "4g", 0.1686, 0.0964, 0], ["S", "4h", 0.1765, 0.806, 0.5]], "relaxed_in": "r²SCAN", "starting_structure": "a measured one from the Crystallography Open Database"}, "ground_state": {"method": "r²SCAN", "program": "our DFT code", "energy_above_hull_meV_per_atom": 8, "magnetic_order_without_4f_moments": "none"}, "notes_on_the_results": {"notes": ["The remaining notes are on the crystal's structure and ground state.", "In r²SCAN, a gap as narrow as this crystal's is often half the real one, or less."]}, "run_times": {"this_property": ["Our DFT code, r²SCAN single point with Bader charges (16 atoms, 120 k-points): 31 s on 4 vCPUs (AMD EPYC)."]}}